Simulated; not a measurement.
{"property": "charge levels of a point defect", "host": "fluorite CeO₂", "formula": "CeO2", "space_group": "Fm-3m", "defect": "a vacancy of O", "symbol": "v_O", "method": "The defects' values and the gaps are calculated by DFT, and not measured. The main ones are the hybrid HSE06's, with r²SCAN's beside them where those were obtained. The program is the DFT code, a plane-wave PAW code, at 420 eV, with one mean-value k-point in each supercell. In every functional the cell is held at r²SCAN's lattice, and the host's sites and the distances between them are r²SCAN's. At each charge r²SCAN relaxed many starts in the small cell (sites, bonds made or broken, spins and random moves), and the best of those in the main cell. HSE06 then relaxed the best few at the charges that might be stable, with further starts where a carrier might settle on one atom. Charged cells have Kumagai and Oba's correction (Phys. Rev. B 89, 195205), by our own code, with the static permittivity. Band edges are the perfect crystal's in the same functional, a hybrid's from a coarse mesh plus r²SCAN's change to a fine one, and they aren't shifted to the measured gap. As a check of the size, r²SCAN's lowest structures were relaxed again in the large cell. There is no spin–orbit coupling, dispersion term or vibrational energy. Each run's spin is collinear and fixed. Open shells with no net spin were tried only on dangling bonds in a covalent crystal, or where some moments had turned over by themselves. Holes on separate anions were mostly tried only with parallel spins, so their net spin is undecided.", "known_error": "Against 60 measured levels of pairs, most of them in Si and none a deep one in an oxide, this method's HSE06 missed by 0.09 eV on average and by at most 0.42, so close levels or spins may be in the wrong order, and 14 of the 60 came out metastable or at or beyond a band's edge. Against 18 measured binding energies HSE06 missed by 0.21 eV on average and by at most 0.74, nearly always binding too strongly. Other functionals' values weren't checked against measurements. Levels in wide-gap oxides and nitrides are probably less sure, since they move with the share of exact exchange. The large cell moved about 95% of r²SCAN's levels and bindings by 0.09 eV or less, though it tends to move a layered host's further. Searching 61 defects again, with three times the random moves, found a lower state in HSE06 for 5 of them, by 0.2 to 0.5 eV, and at 7 of 183 stable charges.", "definitions": "Each charge has the lowest sites, shape and spin that were found for it, so a level may join states on unlike sites. Levels are thermodynamic. Stable charges, structures and unlabelled values are HSE06's. A level at or just beyond an edge is of a localised state, and may lie inside the real gap, above all where HSE06's is too narrow. Another functional's values are for the same charges, from its own valence band, and may lie outside its own gap. They're left out where no such state was obtained in it, or its lowest isn't counted. A state isn't counted if a carrier has over 30% of its weight spread on the far half of the atoms, so shallow, hydrogen-like levels are missing, and such a donor or acceptor shows as charged across the gap. Nor is one in which the host breaks down at an extreme charge, by joining its anions with more holes than the parts bring or by further atoms leaving their sites, though most that have a milder charge's shape do count, as do most pairs with v_O at +2. Such states weren't searched in full. A state's energy is its cell's less the perfect cell's, with its electrons exchanged at the valence band's top and no reservoir for its atoms. Its nearest atoms are in Å from its middle. An atom's moment is the spin in its share of the cell, which can be a neighbour's dangling bond's. A small v is a vacancy.", "notes_with_values_in_HSE06_unless_they_name_another_method": ["Some of these results are doubtful; see the notes after them."], "band_gap_eV": {"HSE06": 3.52, "r2SCAN": 2.2}, "stable_charges_in_HSE06": [2, 1, 0], "charge_transition_levels": [{"transition": "(+2/+1)", "above_valence_band_eV": {"HSE06": 2.85, "r2SCAN": 2.13}, "below_conduction_band_in_HSE06_eV": 0.67}, {"transition": "(+1/0)", "above_valence_band_eV": {"HSE06": 2.91, "r2SCAN": 2.18}, "below_conduction_band_in_HSE06_eV": 0.61}], "states": [{"method": "HSE06", "charge": 2, "stable_for_fermi_levels_eV": [0.0, 2.85], "net_spin_μB": 0, "structure": "A 4-fold site of O is empty.", "energy_eV": {"HSE06": 561.957}, "of_which_Kumagai_Oba_correction_eV": 0.047, "nearest_atoms": ["O 0.00 0.01 2.46", "O 2.46 0.00 0.00", "O -2.46 0.01 0.00", "O 0.00 0.00 -2.46", "O -0.02 -2.48 0.02", "O 0.01 2.49 -0.01", "Ce 1.46 -1.46 1.46", "Ce -1.46 -1.46 -1.46", "Ce -1.46 1.46 1.46", "Ce 1.46 1.46 -1.46"]}, {"method": "HSE06", "charge": 1, "stable_for_fermi_levels_eV": [2.85, 2.91], "net_spin_μB": 1, "structure": "A 4-fold site of O is empty. Its largest moments, in μB, are 0.94 on Ce.", "energy_eV": {"HSE06": 564.809}, "of_which_Kumagai_Oba_correction_eV": -0.005, "nearest_atoms": ["O -2.39 0.04 -0.04", "O 2.45 0.00 -0.01", "O 0.02 0.01 2.46", "O 0.01 -0.01 -2.48", "O 0.00 -2.48 0.01", "O 0.02 2.50 -0.01", "Ce 1.46 1.45 -1.46", "Ce 1.46 -1.46 1.46", "Ce -1.46 -1.46 -1.46", "Ce -1.46 1.47 1.46", "Ce -4.07 -1.36 1.36"]}, {"method": "HSE06", "charge": 0, "stable_for_fermi_levels_eV": [2.91, 3.52], "net_spin_μB": 2, "structure": "A 4-fold site of O is empty. Its largest moments, in μB, are 0.95 on Ce and 0.94 on Ce.", "energy_eV": {"HSE06": 567.714}, "of_which_Kumagai_Oba_correction_eV": 0, "nearest_atoms": ["O 0.04 2.41 0.02", "O -0.05 -2.42 0.05", "O 0.00 0.00 -2.45", "O 2.47 0.01 0.00", "O -2.47 -0.01 0.00", "O 0.00 0.00 2.48", "Ce -1.46 1.45 1.46", "Ce 1.46 -1.45 1.47", "Ce -1.47 -1.45 -1.46", "Ce 1.47 1.46 -1.47", "Ce -1.35 4.05 -1.36", "Ce 1.35 -4.06 -1.35"], "next_state_found": {"method": "HSE06", "higher_by_eV": {"HSE06": 0.06}, "net_spin_μB": 2, "structure": "A 4-fold site of O is empty. Its largest moments, in μB, are 0.95 on Ce and 0.94 on Ce."}}], "search": {"charges_tried": [-6, -5, -4, -3, -2, -1, 0, 1, 2], "r2SCAN_relaxations_in_the_small_cell": 400, "r2SCAN_relaxations_in_the_main_cell": 23, "HSE06_relaxations": 16}, "host_crystal": {"lattice": "relaxed in r²SCAN", "primitive_cell_Å": ["2.7185 -2.7185 0.0000", "-2.7185 0.0000 -2.7185", "2.7185 2.7185 0.0000"], "atoms_Å": ["Ce 0.0000 0.0000 0.0000", "O 1.3593 -1.3593 -1.3593", "O 1.3593 1.3593 -1.3593"], "static_permittivity_in_r2SCAN_xx_yy_zz": [28.5, 28.5, 28.5], "supercells": {"small": {"atoms": 72, "nearest_image_Å": 10.2}, "main": {"atoms": 120, "nearest_image_Å": 12.8, "matrix": [[4, 3, 2], [2, 3, -1], [-2, 2, 1]], "k_point": [0.23, -0.23, -0.25]}, "large": {"atoms": 240, "nearest_image_Å": 16.3}}}, "notes_on_the_results": {"notes_with_values_in_HSE06_unless_they_name_another_method": ["For v_O(-1), 1 of 1 relaxations in HSE06 gave no result, so a lower state may be missing.", "The search of v_O(-1) was cut short, or few of its relaxations ended as this defect, so a lower state may be missing.", "For v_O(0), 3 of 5 relaxations in HSE06 gave no result, so a lower state may be missing.", "For v_O(+1), 3 of 5 relaxations in HSE06 gave no result, so a lower state may be missing.", "In HSE06 the host traps a hole by itself, 0.33 eV from the band's edge, so a further one that a defect holds no more than 0.05 eV deeper isn't counted.", "In HSE06 the host traps an electron by itself, 0.43 eV from the band's edge, so a further one that a defect holds no more than 0.05 eV deeper isn't counted."]}, "run_times": ["search of many r²SCAN relaxations, four at a time, in the small cell, 9 runs (71 atoms): 4,231 to 19,296 s each on 16 vCPUs (AMD EPYC).", "r²SCAN relaxation, in the main cell, 16 runs: 131 to 7,400 s each on 8 vCPUs (AMD EPYC, Intel Xeon).", "HSE06 band edges, in the primitive cell (3 atoms): 7 s on 32 vCPUs (AMD EPYC).", "r²SCAN band edges, in the primitive cell, 2 runs (3 atoms): 3 to 38 s each on 32 vCPUs (AMD EPYC).", "HSE06 relaxation, in the main cell, 8 runs: 49 to 9,650 s each on one H100.", "r²SCAN relaxation, in the main cell, which ended unfinished, 6 runs: 504 to 7,599 s each on 8 vCPUs (AMD EPYC).", "r²SCAN relaxation, in the main cell, with no result as it passed its time limit, 8 runs: 10,804 s each on 8 vCPUs (AMD EPYC).", "HSE06 relaxation, in the main cell, which ended unfinished, 17 runs: 22 to 8,527 s each on one H100.", "HSE06 relaxation, in the main cell, with no result as it passed its time limit: 43,204 s on 16 vCPUs (AMD EPYC).", "r²SCAN relaxation, in the large cell, 5 runs: 25 to 1,201 s each on one H100.", "r²SCAN relaxation, in the large cell, which ended unfinished: 1,266 s on one H100."]}